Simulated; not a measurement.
{"material": "amorphous Ge₁₂Te₈₈", "family": "infrared chalcogenide glasses", "design": {"base": "Te", "second": "Ge", "second_percent": 12, "third": null, "third_percent": 0, "fourth": null, "fourth_percent": 0}, "nominal_atomic_percent": {"Ge": 12.0, "Te": 88.0}, "method": "One cell of this glass, which learned potentials quenched from the melt and DFT then relaxed. One cell's values scatter about the glass's. The melts were cooled under a load, which was chosen to bring six trial glasses near their measured densities. So fast a quench leaves more disorder than a real glass has, and the composition may really crystallise or unmix. VASP then calculated the cells in r²SCAN+rVV10 at one k-point, without spin. A cell counts as relaxed if no force is over 0.15 eV/Å. A learned potential proposes how the ions follow a strain or a field, and directions in which it slides are pinned. That can leave one cell's modulus a fifth too high. The moduli are Voigt's averages, an upper bound. Neighbours are counted within 0.4 Å of the sum of their covalent radii but not across four-membered rings, and their means are over the atoms. The mean bond length averages each kind of bond's median. The formation energy is from the elements' crystals and molecules, whose runs had their own cutoff and k-meshes, with no correction. The electrons' responses are plain r²SCAN's. The spectrum is of independent electrons on a finer mesh, with the empty bands raised by HSE06's shift. Tauc's line is fitted where α is 100,000 to 400,000 per cm. The index is at 1550 nm, from that spectrum alone. The index leaves out the defects' absorption, below the Tauc gap or under 0.25 eV in r²SCAN. A nearly gapless cell's index can be a fifth from the others'.", "check_against_measurements": {"summary": "Against measurements on chalcogenide films and glasses, this method's mean error, and its root-mean-square error in a change, were: density 3% low and 4% (32 cases, and 1 with no value); Young's modulus 14% low and 20% (32 cases); index 7% high and 11% (18 cases); dielectric constant κ 4% high and 24% (8 cases, and 2 with no value); Tauc gap 22% low and 29% (27 cases). Over amorphous materials of all sorts, they were 1% high and 2% for 50 bond lengths, and 1% high and 13% for 53 coordination numbers. Between like materials the Tauc gap did no better than predicting no change. There were too few cases to judge dielectric constant κ. No formation energy or thermal conductivity was compared.", "properties": {"density": {"bar": "met", "least_change_taken_as_resolved": "10%"}, "Young's modulus": {"bar": "missed, with an error in a change of 20%, against a bar of 13% and 44% for predicting no change", "least_change_taken_as_resolved": "22%"}, "refractive index": {"bar": "missed, with an error in a change of 11%, against a bar of 3.5% and 22% for predicting no change", "least_change_taken_as_resolved": "13%"}, "mean bond length": {"bar": "missed, with an error in a change of 2.7% among films, against a bar of 2% and 22% for predicting no change", "least_change_taken_as_resolved": "4%"}, "mean coordination number": {"bar": "missed, with an error in a change of 13% (15% among films), against a bar of 10% and 69% for predicting no change", "least_change_taken_as_resolved": "17%"}}, "failed": {"Tauc gap, between like materials": "an error in a change of 29%, against a bar of 9% and 24% for predicting no change"}}, "atoms_in_the_cell": {"Ge": 12, "Te": 88}, "density_g_per_cm3": 5.674, "youngs_modulus_gpa": 19.599, "mean_coordination": 2.4, "mean_bond_length_angstrom": 2.787, "formation_energy_ev_per_atom": 0.111, "bulk_modulus_gpa": 16.981, "shear_modulus_gpa": 7.494, "failures": [], "structure_from_the_learned_potential": {"cubic_cell_side_angstrom": 15.123, "positions_angstrom": {"Ge": [[7.713, 12.416, 12.732], [11.13, 7.61, 5.424], [13.698, 3.531, 8.653], [12.413, 10.096, 2.945], [12.891, 13.744, 4.728], [3.917, 5.518, 10.73], [5.245, 3.092, 8.049], [4.123, 10.266, 12.225], [2.266, 13.57, 13.468], [14.956, 12.716, 1.058], [1.413, 5.796, 10.32], [6.609, 12.895, 5.667]], "Te": [[5.106, 9.164, 9.945], [13.651, 6.903, 4.73], [4.483, 5.287, 4.962], [1.276, 14.615, 4.489], [1.366, 14.177, 9.824], [14.319, 3.425, 2.37], [13.545, 9.758, 10.541], [2.604, 8.298, 13.381], [4.646, 11.585, 6.887], [5.037, 9.696, 3.607], [2.469, 13.063, 0.915], [2.236, 7.332, 4.642], [8.752, 13.822, 8.964], [5.611, 13.93, 3.46], [14.97, 10.393, 2.32], [8.52, 11.152, 5.264], [7.87, 4.43, 8.394], [12.534, 12.838, 7.97], [11.609, 4.643, 7.633], [3.439, 15.096, 6.248], [9.728, 2.686, 0.097], [10.202, 15.093, 12.528], [7.271, 3.761, 11.922], [2.931, 2.242, 14.551], [13.285, 3.035, 11.232], [13.925, 14.734, 2.355], [6.38, 10.18, 13.779], [0.125, 4.915, 14.161], [3.815, 9.108, 1.098], [14.236, 6.065, 11.816], [0.561, 5.118, 7.922], [0.981, 0.737, 13.321], [13.504, 8.869, 14.75], [6.823, 11.649, 9.532], [4.685, 5.753, 7.71], [10.252, 2.674, 2.818], [12.497, 2.315, 14.631], [10.928, 11.81, 1.586], [13.974, 1.112, 7.695], [6.731, 2.44, 1.409], [6.1, 2.877, 5.053], [14.769, 9.583, 6.388], [12.659, 7.509, 8.99], [8.39, 8.745, 12.406], [2.361, 6.865, 1.887], [4.501, 2.981, 10.867], [3.714, 5.747, 13.34], [1.53, 1.757, 9.662], [9.819, 2.506, 9.115], [7.665, 15.02, 6.72], [8.232, 0.688, 3.085], [1.809, 3.461, 3.43], [7.392, 6.969, 2.809], [3.056, 11.44, 4.555], [8.445, 4.141, 5.667], [11.788, 14.754, 14.943], [9.952, 7.409, 9.773], [9.377, 9.658, 8.266], [11.464, 11.591, 10.487], [10.453, 5.667, 14.349], [10.056, 11.034, 13.213], [5.681, 0.55, 14.662], [1.045, 11.503, 12.477], [11.189, 7.69, 2.637], [1.433, 8.437, 10.02], [12.2, 0.42, 10.56], [4.4, 4.715, 1.649], [13.875, 6.399, 0.963], [13.074, 4.134, 4.842], [2.496, 2.425, 7.05], [7.494, 8.772, 6.368], [10.132, 4.352, 11.877], [10.328, 13.423, 3.809], [11.728, 7.75, 12.926], [7.921, 13.829, 15.089], [2.401, 0.971, 2.23], [7.789, 1.118, 10.619], [0.006, 12.135, 7.669], [6.408, 6.13, 0.324], [4.663, 13.711, 12.452], [13.884, 12.752, 13.744], [4.261, 13.15, 9.631], [6.579, 6.948, 10.814], [11.908, 10.234, 5.524], [12.037, 1.061, 5.629], [6.468, 11.93, 1.714], [8.861, 9.065, 1.799], [2.241, 8.923, 7.402]]}}, "structure_relaxed_by_dft": {"cubic_cell_side_angstrom": 15.243, "positions_angstrom": {"Ge": [[7.882, 12.446, 12.973], [11.23, 7.387, 5.1], [13.837, 3.518, 8.685], [12.387, 10.188, 2.966], [12.823, 13.799, 4.785], [4.05, 5.723, 10.851], [5.221, 3.377, 8.041], [4.2, 10.38, 12.528], [2.252, 13.529, 13.679], [14.998, 12.758, 1.095], [1.519, 5.924, 10.358], [6.759, 13.018, 5.675]], "Te": [[5.204, 9.31, 10.253], [13.846, 6.757, 4.578], [5.041, 6.145, 5.129], [1.25, 14.746, 4.484], [1.578, 14.085, 9.672], [14.848, 3.417, 2.34], [13.547, 9.996, 10.568], [2.593, 8.406, 13.682], [5.029, 11.594, 7.139], [5.218, 9.599, 3.717], [2.413, 12.95, 0.999], [2.312, 6.835, 4.569], [8.824, 14.038, 8.979], [5.404, 13.995, 3.599], [14.962, 10.49, 2.491], [8.847, 11.42, 5.289], [7.961, 4.603, 8.39], [12.269, 12.898, 7.862], [11.838, 4.651, 7.469], [3.497, 15.103, 6.219], [9.874, 2.667, 0.232], [10.265, 0.089, 12.645], [7.354, 3.866, 12.002], [3.021, 2.197, 14.443], [13.413, 3.139, 11.26], [14.005, 14.77, 2.439], [6.522, 10.204, 14.013], [15.209, 4.666, 14.267], [3.967, 9.204, 1.23], [14.554, 6.126, 11.967], [0.651, 5.019, 8.01], [0.966, 0.563, 13.482], [13.758, 8.775, 14.974], [7.165, 11.771, 9.709], [4.563, 6.057, 7.907], [10.08, 2.747, 3.023], [12.59, 2.262, 14.895], [10.874, 11.903, 1.623], [14.014, 0.992, 7.845], [6.601, 2.606, 1.165], [5.875, 3.362, 4.801], [14.812, 9.489, 6.457], [12.721, 7.831, 8.937], [8.544, 8.782, 12.605], [2.33, 7.0, 1.833], [4.568, 3.173, 10.773], [3.605, 5.818, 13.439], [1.555, 1.561, 9.683], [9.884, 2.601, 9.035], [7.362, 15.232, 6.938], [7.763, 1.101, 3.257], [2.178, 3.307, 3.452], [7.643, 6.653, 2.428], [3.239, 11.081, 4.978], [8.211, 4.583, 5.627], [11.863, 14.764, 15.04], [10.158, 7.424, 9.957], [9.355, 9.72, 8.424], [11.473, 11.838, 10.55], [10.884, 5.583, 14.481], [10.225, 11.058, 13.386], [5.583, 0.592, 14.498], [1.019, 11.468, 12.716], [11.204, 7.847, 2.343], [1.293, 8.564, 10.142], [12.187, 0.579, 10.516], [4.444, 4.716, 1.487], [14.193, 6.246, 1.175], [13.258, 3.986, 4.856], [2.544, 2.316, 7.07], [7.827, 8.824, 6.333], [10.199, 4.534, 11.999], [10.284, 13.672, 3.748], [12.0, 7.778, 13.08], [8.01, 14.019, 0.037], [2.459, 0.775, 2.26], [7.932, 1.338, 10.709], [14.871, 12.12, 7.545], [6.237, 6.241, 15.216], [4.691, 13.677, 12.707], [13.972, 12.873, 13.865], [4.3, 13.255, 9.836], [6.656, 7.053, 11.024], [11.853, 10.034, 5.544], [12.061, 1.008, 5.759], [6.474, 12.271, 1.652], [8.748, 9.174, 2.0], [2.193, 9.43, 7.586]]}}, "run_times": ["melt and quench on a learned NEP in LAMMPS, and an anneal on PET-MAD-S 1.6, 6 runs (100 atoms): 767 to 1,042 s each on 4 vCPUs (AMD EPYC, Intel Xeon).", "r²SCAN+rVV10 relaxation in VASP, 6 runs (100 atoms): 1,013 to 2,198 s each on 16 vCPUs (AMD EPYC).", "a step, with no result, 4 runs: 94 to 148 s each on 16 vCPUs (AMD EPYC).", "r²SCAN+rVV10 elastic constants in VASP, 6 runs (100 atoms): 1,262 to 2,021 s each on 16 vCPUs (AMD EPYC).", "HSE06 levels in VASP, 4 runs (100 atoms): 174 to 220 s each on 16 vCPUs (AMD EPYC, Intel Xeon).", "r²SCAN optical spectrum in VASP, 4 runs (100 atoms): 424 to 1,210 s each on 16 vCPUs (AMD EPYC, Intel Xeon)."]}